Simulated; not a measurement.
{"series": "Ta(CH3)3* → Ta(CH3)2* + CH3*, on the clean faces of conductors", "what_changes": "the face", "about": "These values are gathered from the members' own records, and the series may have further members that aren't given here. A pair of members is compared in the methods that have both. The methods disagree on it if two put it in opposite orders, each by more than any stated margin, and it's otherwise too close to tell if one is within that margin. Signs are counted likewise. A percentage is null where the mean size is within the margin. Agreement between methods doesn't show that they're right.", "quantities": [{"quantity": "the reaction's energy, in eV", "methods_and_checks": ["Plane-wave PAW DFT. rev-vdW-DF2 made the structures and vibrations, from starts that learned potentials proposed, and r²SCAN+rVV10, optB88-vdW and RPBE are single points on those structures. optB88-vdW is close kin to rev-vdW-DF2, so their agreement shows little, and RPBE has no dispersion, so it binds large fragments too weakly. A star marks what is adsorbed. Each fragment is alone in its cell on a clean face, where a film that grows is crowded and rough. Energies are electronic, with no zero-point energy unless they say so. Against 9 binding energies of H, O and small molecules on Ru, Rh and Ir, derived from measurements, the mean absolute error was 0.33 eV (29% of the mean size) in rev-vdW-DF2, 0.49 (43%) in r²SCAN+rVV10, 0.33 (29%) in optB88-vdW and 0.29 (25%) in RPBE. In rev-vdW-DF2, all of them were too strong. RPBE's error is mostly that of NH₃ and two alkanes, which it binds too weakly or not at all. In rev-vdW-DF2, 7 differences between them of over 0.2 eV (0.61 on average) were 25% off, and 100% had the right sign. So rev-vdW-DF2 missed our pass mark (0.2 eV and 25%, with differences under 50% off and 85% right in sign). Trends between faces are barely tested. No measured case had a halogen, a precursor or a large ligand, or was on Mo or a compound. In all 26 whole reactions that were checked against tabulated enthalpies (of metal halides, carbonyls and RuO₄), all four methods put the way from the gaseous precursor to the film too far uphill, by a mean 1.6 to 1.9 eV a molecule (47% to 57% of the mean size). Their spread doesn't show this error, and how it's shared among the steps is unknown."], "members": [{"member": "Al₃Ta(110)", "rev-vdW-DF2": 0.12, "r²SCAN+rVV10": 0.26, "optB88-vdW": 0.04, "RPBE": -0.15}, {"member": "TaSi₂(10-12)", "note": "Ta(CH3)3* moves an atom of the slab by 0.77 Å, so it doesn't simply lie on the face as that was cut.", "rev-vdW-DF2": -0.53, "r²SCAN+rVV10": -0.58, "optB88-vdW": -0.48, "RPBE": -0.62}, {"member": "ε-TaN(10-11)", "rev-vdW-DF2": -0.39, "r²SCAN+rVV10": -0.45, "optB88-vdW": -0.39, "RPBE": -0.53}], "agreement": {"margin": 0.05, "all methods but RPBE": {"on_each_member's_sign": {"agree": 2, "disagree": 0, "too_close_to_tell": 1}, "on_each_pair's_order": {"agree": 3, "disagree": 0}}, "all methods": {"on_each_member's_sign": {"agree": 2, "disagree": 1}, "on_each_pair's_order": {"agree": 3, "disagree": 0}}, "r²SCAN+rVV10 against rev-vdW-DF2": {"on_each_member's_sign": {"agree": 3, "disagree": 0}, "on_each_pair's_order": {"agree": 3, "disagree": 0}, "mean_difference": 0.01, "mean_absolute_difference_as_percent_of_the_mean_size": 24.0, "mean_absolute_difference_in_changes_between_members_as_percent_of_their_mean_size": 30.8}, "optB88-vdW against rev-vdW-DF2": {"on_each_member's_sign": {"agree": 2, "disagree": 0, "too_close_to_tell": 1}, "on_each_pair's_order": {"agree": 3, "disagree": 0}, "mean_difference": -0.01, "mean_absolute_difference_as_percent_of_the_mean_size": 12.5, "mean_absolute_difference_in_changes_between_members_as_percent_of_their_mean_size": 20.0}, "RPBE against rev-vdW-DF2": {"on_each_member's_sign": {"agree": 2, "disagree": 1}, "on_each_pair's_order": {"agree": 3, "disagree": 0}, "mean_difference": -0.167, "mean_absolute_difference_as_percent_of_the_mean_size": 48.1, "mean_absolute_difference_in_changes_between_members_as_percent_of_their_mean_size": 27.7}}}, {"quantity": "the barrier, as the rise from the reactants to the highest of them, the top and the products, in eV", "methods_and_checks": ["Plane-wave PAW DFT. rev-vdW-DF2 made the structures and vibrations, from starts that learned potentials proposed, and r²SCAN+rVV10, optB88-vdW and RPBE are single points on those structures. optB88-vdW is close kin to rev-vdW-DF2, so their agreement shows little, and RPBE has no dispersion, so it binds large fragments too weakly. A star marks what is adsorbed. Each fragment is alone in its cell on a clean face, where a film that grows is crowded and rough. Energies are electronic, with no zero-point energy unless they say so. Against 15 barriers of small molecules on Ru, Rh, Ir and NiAl, derived from measurements (three are those of functionals that match molecular beams, one of them RPBE), the mean absolute error was 0.41 eV (46% of the mean size) in rev-vdW-DF2, 0.50 (55%) in r²SCAN+rVV10, 0.35 (39%) in optB88-vdW and 0.16 (18%) in RPBE. On average rev-vdW-DF2 put the 7 from the gas 0.56 eV (77%) too low, the 5 splittings on the surface 0.29 eV (31%) too low and the 3 recombinations 0.28 eV (22%) too high. In rev-vdW-DF2, 29 differences between them of over 0.2 eV (0.87 on average) were 58% off, and 86% had the right sign. So rev-vdW-DF2 missed our pass mark (0.2 eV and 25%, with differences under 50% off and 85% right in sign). RPBE met it. Trends between faces are barely tested. No measured case had a halogen, a precursor or a large ligand, or was on Mo or a silicide. In all 26 whole reactions that were checked against tabulated enthalpies (of metal halides, carbonyls and RuO₄), all four methods put the way from the gaseous precursor to the film too far uphill, by a mean 1.6 to 1.9 eV a molecule (47% to 57% of the mean size). Their spread doesn't show this error, and how it's shared among the steps is unknown."], "members": [{"member": "Al₃Ta(110)", "note": "On a rigid slab the saddle has no imaginary mode, so its lowest one is left out of the rates.", "rev-vdW-DF2": 0.65, "r²SCAN+rVV10": 0.65, "optB88-vdW": 0.59, "RPBE": 0.5}, {"member": "TaSi₂(10-12)", "note": "Ta(CH3)3* moves an atom of the slab by 0.77 Å, so it doesn't simply lie on the face as that was cut.", "rev-vdW-DF2": 0.44, "r²SCAN+rVV10": 0.55, "optB88-vdW": 0.46, "RPBE": 0.37}, {"member": "ε-TaN(10-11)", "rev-vdW-DF2": 0.21, "r²SCAN+rVV10": 0.16, "optB88-vdW": 0.25, "RPBE": 0.24}], "agreement": {"margin": 0.05, "all methods but RPBE": {"on_each_member's_sign": {"agree": 3, "disagree": 0}, "on_each_pair's_order": {"agree": 3, "disagree": 0}}, "all methods": {"on_each_member's_sign": {"agree": 3, "disagree": 0}, "on_each_pair's_order": {"agree": 3, "disagree": 0}}, "r²SCAN+rVV10 against rev-vdW-DF2": {"on_each_member's_sign": {"agree": 3, "disagree": 0}, "on_each_pair's_order": {"agree": 3, "disagree": 0}, "mean_difference": 0.02, "mean_absolute_difference_as_percent_of_the_mean_size": 12.3, "mean_absolute_difference_in_changes_between_members_as_percent_of_their_mean_size": 36.4}, "optB88-vdW against rev-vdW-DF2": {"on_each_member's_sign": {"agree": 3, "disagree": 0}, "on_each_pair's_order": {"agree": 3, "disagree": 0}, "mean_difference": 0.0, "mean_absolute_difference_as_percent_of_the_mean_size": 9.2, "mean_absolute_difference_in_changes_between_members_as_percent_of_their_mean_size": 22.7}, "RPBE against rev-vdW-DF2": {"on_each_member's_sign": {"agree": 3, "disagree": 0}, "on_each_pair's_order": {"agree": 3, "disagree": 0}, "mean_difference": -0.0633, "mean_absolute_difference_as_percent_of_the_mean_size": 19.2, "mean_absolute_difference_in_changes_between_members_as_percent_of_their_mean_size": 40.9}}}]}